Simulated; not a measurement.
{"formula": "Mg4Te3Se", "space_group": "R3m", "property": "band gap", "method": {"name": "HSE06, without phonons or spin–orbit coupling, but for the values that name the coupling", "program": "dft", "known_error": "In our tests on 150 semiconductors to which it gave 1 to 4 eV, HSE06 missed the measured gap by 0.3 eV on average, and was up to about 1 eV too narrow in ionic ones."}, "notes": ["The change that spin–orbit coupling makes to the gap is from HSE06 made self-consistent with it.", "In our tests on 16 gaps under 4 eV, HSE06 with the coupling was 0.2 eV narrower than measured on average, and it can be 1 eV narrower in an ionic crystal."], "caution": "The crystal's structure or ground state is in some doubt; see the notes after the results.", "structure": {"cell": {"a": 4.46, "c": 43.801}, "sites": [["Mg", "3a", 0, 0, 0], ["Mg", "3a", 0, 0, 0.247], ["Mg", "3a", 0, 0, 0.4941], ["Mg", "3a", 0, 0, 0.741], ["Te", "3a", 0, 0, 0.1835], ["Te", "3a", 0, 0, 0.4305], ["Te", "3a", 0, 0, 0.9364], ["Se", "3a", 0, 0, 0.6824]], "relaxed_in": "r²SCAN+rVV10", "starting_structure": "a calculated one from the Alexandria database"}, "values": {"band_gap_eV": 2.84, "gap_type": "direct", "valence_top_at": "Γ", "conduction_bottom_at": "Γ", "least_direct_gap_eV": 2.84, "band_gap_with_spin_orbit_eV": 2.55, "least_direct_gap_with_spin_orbit_eV": 2.55}, "ground_state": {"method": "r²SCAN+rVV10", "program": "dft", "energy_above_hull_meV_per_atom": 26, "band_gap_eV": 2.57, "band_gap_with_spin_orbit_eV": 2.31, "magnetic_order": "none"}, "notes_on_the_results": {"notes": ["The remaining notes are on the crystal's structure and ground state.", "Another structure of this formula, one from the Materials Project in space group P-4m2, lies 7 meV per atom below the crystal."]}, "run_times": {"this_property": ["HSE06 single point with band energies (8 atoms, 49 k-points, bands at 2 k-points): 25 s on 16 vCPUs (AMD EPYC).", "HSE06 single point (8 atoms, 16 k-points): 6 s on 16 vCPUs (AMD EPYC).", "HSE06+SOC single point (8 atoms, 16 k-points): 41 s on 16 vCPUs (AMD EPYC).", "Together these used 19 vCPU-minutes."]}}